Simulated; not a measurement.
{"formula": "LuNiSi3", "space_group": "Cmmm", "property": "relaxed structure and ground state", "method": {"name": "rVV10", "program": "VASP 6.6.1", "in_general": "The crystal is relaxed with density functional theory in VASP, a plane-wave PAW code, using rVV10, a nonlocal van der Waals functional, with spin. DFT starts from a learned potential's guess (PET-MAD or PET-OMat) where that lies near the starting structure, and from the starting structure too where the guess goes far. A few collinear magnetic orders are tried wherever a moment survives, and the relaxation keeps the starting symmetry unless such an order lowers it. All this is at 0 K, for perfectly ordered crystals, without zero-point energy, spin–orbit coupling or a Hubbard U. VASP gives the energies, forces and stresses, and our own optimiser moves the atoms and the cell, with the stress corrected for the finite cutoff."}, "values": {"volume_Å3_per_atom": 16.12, "density_g_per_cm3": 6.55, "formation_energy_eV_per_atom": -0.54, "band_gap_eV": 0.0, "magnetic_order": "none"}, "structure": {"cell": {"a": 3.927, "b": 20.94, "c": 3.921}, "sites": [["Lu", "4i", 0, 0.1695, 0], ["Ni", "4j", 0, 0.3885, 0.5], ["Si", "4i", 0, 0.4436, 0], ["Si", "4j", 0, 0.0565, 0.5], ["Si", "4j", 0, 0.2815, 0.5]], "relaxed_in": "rVV10", "starting_structure": "a calculated one, made by putting other elements into a structure from the Materials Project or the Crystallography Open Database and relaxing it with the learned potential PET-OMat", "before_relaxation": {"space_group": "Cmmm", "cell": {"a": 3.9, "b": 20.85, "c": 3.896}, "sites": [["Lu", "4i", 0, 0.1686, 0], ["Ni", "4j", 0, 0.3879, 0.5], ["Si", "4i", 0, 0.4437, 0], ["Si", "4j", 0, 0.0565, 0.5], ["Si", "4j", 0, 0.2814, 0.5]]}}, "notes_on_the_results": {"notes": ["Relaxed LuNiSi₃: space group Cmmm, 10 atoms in the primitive cell, 16.12 Å³ per atom, 6.55 g/cm³", "Neighbours: Lu has 10 Si at 2.96 to 3.08 Å and 4 Ni at 3.03 Å. Ni has 5 Si (1 at 2.24, 2 at 2.27 and 2 at 2.28 Å) and 4 Lu at 3.03 Å. Si1 has 2 Ni at 2.27 Å, 1 Si at 2.36 Å and 2 Lu at 3.08 Å [4 more Si at 2.77 Å]. Si2 has 2 Ni at 2.28 Å, 1 Si at 2.37 Å and 2 Lu at 3.07 Å [4 more Si at 2.77 Å]. Si3 has 1 Ni at 2.24 Å, 2 Si at 2.37 Å and 6 Lu (4 at 2.96 and 2 at 3.06 Å). The shortest Lu–Lu distance is 3.90 Å and Ni–Ni 3.92 Å.", "Formation energy: −0.540 eV per atom, from hcp Lu (space group P6_3/mmc), ferromagnetic fcc Ni (space group Fm-3m) and Si (space group Fd-3m).", "Magnetism: no moments. No lower state came from starting with parallel spins.", "Band gap (rVV10): none, so it is a metal. The density of states at the Fermi level, averaged over about 0.1 eV, is 0.23 per eV per atom."]}, "run_times": {"this_calculation": ["The learned potential PET-OMat, first guess at the structure, which DFT may not use (10 atoms): 8 s on 4 vCPUs (AMD EPYC).", "VASP, rVV10 single point, 5 runs (10 atoms): from 98 s (30 k-points, spin-polarised, light settings) to 12 min (160 k-points, spin-polarised, light settings) on 16 vCPUs, summing to 26 min.", "The learned potential PET-OMat, finite-difference Hessian to precondition DFT's relaxation, 2 runs (10 atoms): 8 to 10 s each on 4 vCPUs (Intel Xeon).", "VASP, rVV10 relaxation, 2 runs (10 atoms, 8 steps): 8.5 min (120 k-points) and 20 min (280 k-points) on 16 vCPUs.", "VASP, rVV10 single point with band energies (10 atoms, 280 k-points, bands at 150 k-points): 11 min on 16 vCPUs (AMD EPYC).", "Together these used 17 vCPU-hours."]}}